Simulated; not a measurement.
{"material": "amorphous Zr₆₂Si₃₈", "family": "amorphous metals", "design": {"base": "Zr", "second": "Si", "second_percent": 38, "third": null, "third_percent": 0, "fourth": null, "fourth_percent": 0}, "nominal_atomic_percent": {"Si": 38.0, "Zr": 62.0}, "method": "One cell of this glass, which learned potentials quenched from the melt and DFT then relaxed. One cell's values scatter about the glass's. So fast a quench leaves more disorder than a real glass has, and the composition may really crystallise or unmix. VASP then calculated the cells in r²SCAN at one k-point, without spin. A cell counts as relaxed if no force is over 0.15 eV/Å. For the moduli, our DFT code relaxed the atoms of this cell further, to a tolerance of 0.01 eV/Å, in r²SCAN at one k-point, at VASP's volume and with spin treated as in VASP. No atom moved by more than 0.03 Å. Our DFT code then relaxed the atoms again under each of six strains, at ±1%. A cell gives no moduli if an atom then moves by over 0.15 Å. One k-point is coarse for a metal, so a finer mesh could move the moduli either way. The moduli are Voigt's averages, an upper bound. Neighbours are counted within the mean of their solid-angle shells, and their means are over the atoms. The mean bond length averages each kind of bond's median. The formation energy is from the elements' crystals and molecules, whose runs had their own cutoff and k-meshes, with no correction.", "check_against_measurements": {"summary": "Against measurements on amorphous metals, this method's mean error, and its root-mean-square error in a change, were: density 3% high and 9% (31 cases); Young's modulus 9% low and 17% (58 cases, and 2 with no value). Over amorphous materials of all sorts, they were 1% high and 2% for 50 bond lengths, and 1% high and 13% for 53 coordination numbers. No formation energy or thermal conductivity was compared. Magnetisations were compared almost only for alloys rich in Fe, Co and Ni. The spins start parallel, so a dilute alloy can keep a moment here and really be no ferromagnet, as Co₄₅Y₅₅ did, with 0.12 T. Moduli for which DFT relaxed the atoms under strain, as here, weren't compared with measurements. In those that were, a learned potential proposed how the atoms shift, which relaxes them less fully, and so gives stiffer values. So this record's method is probably further below measured moduli, on average, than that comparison shows.", "properties": {"density": {"bar": "missed, with an error in a change of 9%, against a bar of 5.5% and 80% for predicting no change", "least_change_taken_as_resolved": "10%"}, "Young's modulus": {"bar": "unchecked", "least_change_taken_as_resolved": "22%"}}}, "atoms_in_the_cell": {"Si": 38, "Zr": 62}, "density_g_per_cm3": 5.699, "youngs_modulus_gpa": 111.418, "mean_coordination": 12.06, "mean_bond_length_angstrom": 3.067, "formation_energy_ev_per_atom": -0.603, "bulk_modulus_gpa": 115.192, "shear_modulus_gpa": 41.611, "failures": [], "structure_from_the_learned_potential": {"cubic_cell_side_angstrom": 12.512, "positions_angstrom": {"Si": [[11.132, 3.679, 2.908], [10.866, 7.698, 6.758], [8.704, 7.465, 12.182], [9.412, 5.355, 9.114], [5.89, 9.986, 1.093], [6.821, 8.076, 10.605], [9.589, 10.791, 9.826], [11.385, 1.347, 2.83], [6.742, 12.046, 10.425], [3.799, 9.337, 8.129], [11.232, 7.489, 2.789], [4.143, 1.235, 6.04], [6.565, 1.562, 0.811], [8.522, 3.316, 12.251], [11.054, 1.618, 7.504], [7.494, 1.205, 4.251], [11.8, 9.83, 1.968], [5.089, 4.742, 11.768], [6.731, 2.065, 7.576], [11.962, 0.148, 0.335], [2.398, 6.004, 3.553], [3.254, 8.372, 0.359], [1.107, 3.96, 12.366], [3.998, 7.765, 2.654], [4.087, 3.581, 2.865], [2.574, 0.238, 1.295], [1.454, 9.698, 4.676], [2.081, 8.737, 9.9], [5.597, 9.633, 6.449], [5.294, 5.039, 9.323], [1.928, 1.081, 4.966], [1.252, 4.365, 7.473], [8.617, 10.451, 4.39], [3.634, 1.493, 10.061], [4.818, 5.412, 6.443], [7.649, 6.835, 3.342], [7.812, 4.501, 3.925], [10.771, 10.798, 11.902]], "Zr": [[10.952, 4.748, 7.184], [8.014, 10.099, 11.993], [4.435, 0.912, 3.266], [12.264, 2.735, 5.228], [8.884, 0.542, 11.849], [2.164, 11.411, 9.316], [1.02, 9.051, 7.246], [10.111, 5.744, 4.531], [12.443, 6.635, 8.91], [5.008, 12.386, 8.392], [5.271, 5.875, 3.877], [11.662, 0.166, 9.844], [3.253, 5.555, 1.021], [2.783, 3.854, 5.264], [7.183, 10.059, 8.655], [9.288, 7.971, 9.275], [6.393, 4.159, 1.503], [3.539, 7.958, 5.448], [10.031, 0.186, 4.971], [3.573, 10.447, 2.399], [7.395, 4.762, 7.388], [9.971, 10.427, 7.215], [7.503, 5.454, 10.869], [11.237, 8.124, 0.058], [2.908, 6.455, 8.093], [10.857, 5.464, 11.351], [9.425, 2.786, 9.629], [8.796, 2.322, 2.374], [3.876, 2.551, 0.329], [8.891, 8.793, 2.227], [5.839, 3.126, 5.083], [10.023, 11.697, 1.956], [6.071, 9.183, 3.81], [5.928, 7.363, 8.047], [11.228, 9.479, 4.633], [1.239, 6.772, 11.684], [11.174, 2.706, 0.254], [0.158, 11.871, 6.471], [12.372, 3.429, 9.737], [8.147, 8.207, 5.948], [0.53, 6.582, 5.419], [3.288, 11.23, 5.887], [4.754, 9.854, 10.967], [1.45, 1.335, 11.548], [1.42, 2.585, 2.391], [0.123, 5.484, 1.861], [4.264, 3.158, 7.876], [4.803, 12.326, 12.271], [1.34, 8.253, 2.332], [1.725, 1.569, 7.808], [2.809, 4.187, 10.291], [1.275, 10.48, 12.332], [6.255, 2.435, 10.452], [8.962, 2.739, 5.937], [12.032, 9.518, 9.845], [4.248, 7.065, 10.715], [9.314, 5.465, 1.486], [7.168, 11.862, 2.412], [0.738, 11.899, 3.141], [6.827, 11.952, 5.932], [8.561, 0.372, 8.429], [6.127, 7.303, 0.814]]}}, "structure_relaxed_by_dft": {"cubic_cell_side_angstrom": 12.512, "positions_angstrom": {"Si": [[11.127, 3.7, 2.825], [10.848, 7.609, 6.763], [8.686, 7.473, 12.169], [9.302, 5.382, 9.02], [5.967, 9.973, 1.136], [6.797, 8.091, 10.652], [9.565, 10.792, 9.782], [11.431, 1.36, 2.892], [6.687, 12.085, 10.382], [3.822, 9.345, 8.162], [11.161, 7.497, 2.759], [4.118, 1.243, 6.05], [6.541, 1.557, 0.716], [8.562, 3.385, 12.187], [11.059, 1.63, 7.476], [7.541, 1.232, 4.185], [11.821, 9.814, 2.102], [5.075, 4.755, 11.758], [6.751, 2.073, 7.532], [0.083, 0.443, 0.935], [2.434, 5.963, 3.561], [3.209, 8.325, 0.401], [1.126, 3.974, 12.373], [4.013, 7.745, 2.671], [4.086, 3.565, 2.851], [2.503, 0.217, 1.311], [1.465, 9.603, 4.751], [2.028, 8.766, 9.977], [5.587, 9.657, 6.478], [5.288, 5.043, 9.336], [1.921, 1.099, 5.001], [1.304, 4.357, 7.582], [8.532, 10.4, 4.513], [3.648, 1.501, 10.036], [4.836, 5.452, 6.389], [7.698, 6.853, 3.346], [7.843, 4.458, 3.845], [10.802, 10.942, 11.82]], "Zr": [[10.995, 4.681, 7.217], [8.044, 10.128, 11.949], [4.364, 0.895, 3.29], [12.227, 2.777, 5.168], [8.805, 0.6, 11.702], [2.156, 11.403, 9.308], [0.96, 9.01, 7.323], [10.128, 5.689, 4.531], [0.004, 6.612, 8.915], [4.973, 12.356, 8.363], [5.313, 5.825, 3.825], [11.641, 0.15, 9.738], [3.27, 5.546, 1.036], [2.794, 3.846, 5.284], [7.142, 10.052, 8.689], [9.255, 7.989, 9.287], [6.383, 4.111, 1.478], [3.616, 7.93, 5.458], [10.029, 0.108, 4.842], [3.561, 10.419, 2.445], [7.357, 4.758, 7.317], [9.974, 10.305, 7.213], [7.48, 5.488, 10.849], [11.173, 8.238, 0.091], [2.944, 6.466, 8.066], [10.782, 5.527, 11.239], [9.419, 2.818, 9.538], [8.84, 2.255, 2.258], [3.867, 2.531, 0.302], [8.849, 8.901, 2.207], [5.82, 3.122, 5.06], [10.216, 11.798, 1.719], [6.062, 9.175, 3.831], [5.945, 7.372, 8.078], [11.227, 9.447, 4.685], [1.203, 6.761, 11.685], [11.184, 2.651, 0.226], [0.111, 11.842, 6.515], [12.311, 3.29, 9.798], [8.107, 8.101, 5.964], [0.593, 6.496, 5.513], [3.229, 11.219, 5.941], [4.735, 9.848, 11.017], [1.467, 1.399, 11.448], [1.447, 2.581, 2.417], [0.153, 5.507, 1.897], [4.277, 3.193, 7.844], [4.763, 12.313, 12.25], [1.324, 8.202, 2.382], [1.704, 1.585, 7.849], [2.783, 4.188, 10.241], [1.173, 10.485, 12.485], [6.245, 2.472, 10.413], [8.982, 2.723, 5.871], [11.99, 9.528, 9.918], [4.21, 7.084, 10.704], [9.31, 5.498, 1.458], [7.232, 11.889, 2.377], [0.786, 11.831, 3.339], [6.659, 12.073, 5.848], [8.562, 0.332, 8.332], [6.124, 7.292, 0.804]]}}, "run_times": ["tight r²SCAN relaxation in our DFT code, 6 runs (100 atoms): 15 to 27 s each on 16 vCPUs (AMD EPYC).", "r²SCAN relaxations in our DFT code at a strain of each sign, 27 runs (100 atoms): 33 to 131 s each on 16 vCPUs (AMD EPYC, Intel Xeon)."]}